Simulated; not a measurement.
{"formula": "Tl5USe4", "space_group": "C2/m", "property": "magnetic ground state among collinear orders", "method": {"name": "r²SCAN+rVV10", "program": "dft", "known_error": "On compounds of Ce, Yb and the actinides in our tests, it told rightly whether a magnet has a net moment or is an antiferromagnet in 29 of 41, and gave moments to 30 of 43 that have no magnetic order. Its competing phases and elements may have used any of our builds. Put on one zero, their energies agreed within 0.13 meV per atom in nine of ten, but about one magnetic run in fifty ended in another state."}, "notes": ["The moments are spins alone, and a site's is that within a sphere whose radius is about 0.4 of its atom's shortest bond.", "A label such as Se2 counts that element's sites, in the structure's order.", "The values with spin–orbit coupling rest on a further run, with no atom moved and the spins started along c. All the others leave it out. A small change in an actinide's spin doesn't show that the coupling matters little.", "A partly filled 5f shell has several states in r²SCAN, and a calculation can end in one that is up to 0.1 eV per atom above the lowest, with another gap and another ranking of the magnetic orders.", "The moments on uranium are the spins alone, without the orbital moment, which opposes the spin and is usually as large or larger. The real moments on uranium, and their order, may be quite different, or they may vanish.", "The fillings of the 5f orbitals in these states weren't compared, so some of the difference between them may not be a coupling of the spins.", "r²SCAN puts the filled 5f levels of uranium too high and the empty ones too low, which can close a gap.", "r²SCAN+rVV10 can give a metal moments that are too large, or that the real one lacks, and can choose the wrong order."], "caution": "Some of these results are doubtful; see the notes after them.", "values": {"magnetic_order": "antiferromagnetic", "kind_of_order_is_decided_in_this_method": true, "net_moment_μB_per_formula_unit": 0.0, "site_moments_μB": {"U": [2.43, -2.43], "Se2": [0.04, -0.04]}, "with_spin_orbit": {"sizes_of_spin_moments_μB": {"U": 2.22}}, "without_it_on_the_same_k_points": {"sizes_of_spin_moments_μB": {"U": 2.42}}, "list_of_orders": [{"order": "spins opposed in all of the U–U pairs at 4.30 Å, half at 8.56 Å and half at 9.51 Å", "energy_meV_per_magnetic_atom": -26}, {"order": "the ground state's order (spins opposed in none of the U–U pairs at 4.30 Å, all at 8.56 Å and all at 9.51 Å)", "energy_meV_per_magnetic_atom": -2.9}, {"order": "parallel spins", "energy_meV_per_magnetic_atom": 0}, {"order": "spins opposed in all of the U–U pairs at 4.30 Å, none at 8.56 Å and half at 9.51 Å", "energy_meV_per_magnetic_atom": 15.9}]}, "structure": {"cell": {"a": 18.626, "b": 4.271, "c": 8.607, "beta": 117.48}, "sites": [["Tl", "2a", 0, 0, 0], ["Tl", "4i", 0.2826, 0, 0.1791], ["Tl", "4i", 0.355, 0, 0.7248], ["U", "2c", 0, 0, 0.5], ["Se", "4i", 0.164, 0, 0.5417], ["Se", "4i", 0.4546, 0, 0.2404]], "relaxed_in": "r²SCAN+rVV10", "starting_structure": "a calculated one from the Alexandria database"}, "ground_state": {"method": "r²SCAN+rVV10", "program": "dft", "energy_above_hull_meV_per_atom": 41}, "notes_on_the_results": {"notes": ["By their coarse meshes of k-points, the list's energies can be several meV off.", "Spins are parallel out to 8.54 Å, and opposed in all of the U–U pairs at 8.61 Å and in half at 9.56 Å. The spins form alternating (001) layers, 7.6 Å apart.", "This is the lowest state found from 12 collinear starts. The list's distances and energies, per U, are from rougher runs with fewer k-points, on the structure relaxed from parallel spins. With the two compared states relaxed and with the full k-points, this state lies 38 meV per U below parallel spins. The order that is lowest in the list ends 23 meV per U above this one. The list leaves out further states, from +17.0 up.", "Spin–orbit coupling takes the ground state's density of states at the Fermi level from 0.23 to 0.37 per eV per atom."]}}